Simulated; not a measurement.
{"title": "Ligand's removal by a hydrogen atom, on α-cristobalite SiO₂(101) with 4.9 single silanols per nm²: first Sb(NMe₂)₃ binds at O–H and loses NMe₂ as HNMe₂; and in this step an H atom takes the grafted group's NMe₂, as HNMe₂", "sort": "ligand's removal by a hydrogen atom", "process": "Steps of this sort occur in a plasma's half-cycle of atomic layer deposition. These molecules and this surface are one of many combinations that were calculated for comparison, and need not be a working process.", "equation": "O–Sb(NMe₂)₂* + H → O–Sb(NMe₂)* + HNMe₂", "notation": "A star marks what is bound to the surface. The atoms before a grafted atom count the surface's hydrogens that its ligands have taken, and it may be bonded to more. NMe₂ is dimethylamido.", "surface": "α-cristobalite SiO₂(101) with 4.9 single silanols per nm², carrying the product of O–H* + Sb(NMe₂)₃ → O–Sb(NMe₂)₂* + HNMe₂. Its Sb atom is bonded to one O of the face's own", "molecules": ["Sb(NMe₂)₃, tris(dimethylamido)antimony", "H, hydrogen atom", "HNMe₂, dimethylamine"], "series": [{"series": "on α-cristobalite SiO₂(101) with 4.9 single silanols per nm²: first M(NMe₂)₃ binds at O–H and loses NMe₂ as HNMe₂; and in this step an H atom takes the grafted group's NMe₂, as HNMe₂", "what_changes": "the central atom M", "here": "Sb"}, {"series": "on α-cristobalite SiO₂(101) with 4.9 single silanols per nm²: first SbL₃ binds at O–H and loses L as HL; and in this step an H atom takes the grafted group's L, as HL", "what_changes": "the ligand L", "here": "NMe₂"}], "method": {"slab": "The slab was cut from the bulk crystal, with two sheets of tetrahedra. Its lowest layers are held at the bulk's places, and their cut bonds are capped with H. Its top was annealed with the learned potential PET-MAD-S 1.6, and r²SCAN+rVV10 then chose among several forms. The cell has r²SCAN+rVV10's own lattice constants. For this record DFT relaxed all but the 40 held atoms of the slab's 130 (Si₃₂SbC₄H₂₇N₂O₆₄), in a periodic cell of 12.86 by 12.86 Å at 99° (1.63 nm²) that is 25 Å high.", "dft": "Plane-wave PAW DFT in our DFT code, with a cutoff of 540 eV (around which the plane waves fade out), the Γ point alone, Gaussian smearing of 0.01 eV and a dipole correction. Each gas is one molecule in a box, at the same cutoff. Structures were converged on r²SCAN+rVV10's own forces, to 0.03 eV/Å unless a doubt says otherwise, by our optimiser, in which a learned potential only chooses the next point. Each energy is then a single point with a search for lower electronic states, magnetic ones included. The values in HSE06-D3(BJ), rev-vdW-DF2, RPBE and ωB97M-V are such single points on r²SCAN+rVV10's structures, and not those methods' own minima or saddles. RPBE has no dispersion term, so can put a state that dispersion binds, as it does a large adsorbed molecule, far too high.", "search": "Paths were searched with the potential PET-MAD (PET-MAD-S 1.6, learned from r²SCAN without spin), with D3(BJ) added. From 2 choices of reacting atoms it relaxed 160 poses with the bonds half made, tried to climb from 7 of them to saddles, and drove the bonds from 20 other starts, and found 8 paths, repeats included. One of the lowest paths was then tried in DFT. A path, or another reaction altogether, may exist.", "zero_point_terms": "They are harmonic, from the vibrations of 13 atoms at and around the reacting bonds, with all the others held. Each is for r²SCAN+rVV10's own states, and needn't suit a method whose value is between others.", "warnings": "The optimiser's points go through the program's interface for dynamics, which can warn of a trajectory's energy whenever the search jumps to an unrelated structure. A real change of electronic state at a given structure shows against its single point, and is then listed as a doubt."}, "known_errors": ["This sort of step hasn't been checked against measurements. Where 17 of our saddles' energies from the gas were set against experiments, mostly for small molecules on silicon and metals, r²SCAN+rVV10 was off by 0.38 eV on average (70% of their mean size), and too low in 16. On the same structures the error was 0.30 eV (55%) in rev-vdW-DF2, 0.28 eV (51%) in RPBE.", "In 97 random steps of this kind, searched with one potential, a second search with twice the tries found a path more than 0.1 eV lower, or one with no barrier, in 16, where barriers averaged 0.9 eV. Three slower ones hadn't ended, and neither search can find a mechanism that wasn't among its routes.", "On our structures, mostly of non-metals, VASP's single points repeated 133 of r²SCAN+rVV10's barriers to 0.008 eV on average (1% of their mean size), and 159 reaction energies to 0.012 eV (1%). A finer k-mesh moved such values by under 0.01 eV on average (under 1%), and by 0.17 eV at most.", "Energies are electronic ones, extrapolated to no smearing, with no zero-point, thermal or entropy terms and no spin–orbit coupling. They hold for this slab and coverage, and the slab's size wasn't varied for this case."], "reacting_bonds": {"where_the_product's_search_began": "at the ligand's N", "bonds_to_form": ["H131–N123"], "bonds_free_to_break_or_stay": ["Sb112–N123"]}, "outcome": "No path for this step was found, so the barrier is unknown. One search ended thus: “It reacted in another way first.” The product is the lowest that a separate search with the potential found, relaxed by DFT.", "values": [{"quantity": "barrier", "definition": "No path was found.", "eV": null}, {"quantity": "reaction energy", "definition": "The energy of the products apart less that of the reactants apart. It's negative where the step releases energy.", "eV": {"r²SCAN+rVV10": -1.38, "HSE06-D3(BJ)": -1.43, "rev-vdW-DF2": -1.49, "RPBE": -1.99, "ωB97M-V": -1.49}, "agreement": "The slab's 4 methods with dispersion agree on the sign, and span 0.11 eV, or 8% of r²SCAN+rVV10's value. RPBE, without dispersion, has the same sign as r²SCAN+rVV10.", "zero_point_term_to_add_eV": {"r²SCAN+rVV10": 0.28}}], "states": {"about": "All of these are r²SCAN+rVV10's, unless a key names another method. An atom's number is its place in the cell, and a bonded neighbour is any atom within about 1.3 times the sum of the covalent radii, which at a saddle can be a mere contact. Atoms' moments are Hirshfeld's. A slab's gap and edges are those of the whole thin slab at its k-points, surface states and underside included, so they aren't the material's own. Where a molecule has no bound empty level, its LUMO is a state of its box. The dipole is the whole cell's, and is positive where its positive end is on top.", "in_order": [{"state": "the surface before the step", "is": "a minimum", "lengths_Å": {"Sb112–N123": 1.99}, "bonded_neighbours_Å": {"Sb112": "O98 1.97, N123 1.99, N114 2.10", "N123": "C124 1.45, C122 1.45, Sb112 1.99"}, "bader_charges_e": {"Sb112": 1.75, "N123": -1.28}, "gap_eV": {"r²SCAN+rVV10": 3.85, "HSE06-D3(BJ)": 4.71}, "band_edges_from_the_vacuum_eV": {"r²SCAN+rVV10": {"highest_filled": -5.26, "lowest_empty": -1.42}, "HSE06-D3(BJ)": {"highest_filled": -5.89, "lowest_empty": -1.18}}, "dipole_e_Å": 0.53}, {"state": "the arriving gas", "is": "an atom of H", "bonded_neighbours_Å": {"H131": "none"}, "bader_charges_e": {"H131": 0.0}, "moments_muB": {"molecule": 1.0, "H131": 1.0}}, {"state": "the surface after the step", "is": "a minimum", "bonded_neighbours_Å": {"Sb112": "N114 2.01, O98 2.01"}, "bader_charges_e": {"Sb112": 1.16}, "moments_muB": {"cell": 1.0, "Sb112": 0.71, "N114": 0.13}, "gap_eV": {"r²SCAN+rVV10": 1.48, "HSE06-D3(BJ)": 2.08}, "band_edges_from_the_vacuum_eV": {"r²SCAN+rVV10": {"highest_filled": -4.43, "lowest_empty": -2.94}, "HSE06-D3(BJ)": {"highest_filled": -4.84, "lowest_empty": -2.76}}, "dipole_e_Å": 0.16}, {"state": "the leaving gas", "is": "a molecule of C₂H₇N", "lengths_Å": {"H131–N123": 1.01}, "bonded_neighbours_Å": {"N123": "H131 1.01, C122 1.45, C124 1.45", "H131": "N123 1.01"}, "bader_charges_e": {"N123": -1.03, "H131": 0.34}, "homo_lumo_gap_eV": {"r²SCAN+rVV10": 5.15, "HSE06-D3(BJ)": 5.6}}]}, "structures": {"about": "Positions in Å of the reacting groups and the atoms that hold them, with the vacuum along +z. The slab is periodic in its plane, so two bonded atoms may be printed a cell apart. The minima and saddles are r²SCAN+rVV10's.", "the surface before the step": "O98 1.38 11.45 13.75; Sb112 1.88 11.14 15.63; N114 1.91 13.22 15.92; C122 -1.10 11.67 15.74; N123 0.01 10.92 16.29; C124 -0.39 9.72 17.00; H125 -0.73 12.51 15.14; H126 -1.74 12.07 16.54; H127 -1.73 11.05 15.09; H128 0.48 9.16 17.34; H129 -1.00 9.05 16.36; H130 -0.99 9.97 17.88", "the surface after the step": "O98 1.31 11.35 13.84; Sb112 1.99 10.57 15.57; N114 0.60 9.12 15.63"}, "run_times": ["search for the lowest product with the learned potential PET-MAD and D3(BJ), 2 runs (131 to 140 atoms): 482 to 741 s each on 16 vCPUs (AMD EPYC).", "first guesses at the step's saddles with the learned potential PET-MAD and D3(BJ) (140 atoms): 758 s on 16 vCPUs (AMD EPYC).", "relaxations with a learned potential, and not DFT (130 atoms): 64 s on one shared H100.", "checks of the proposed structures with the learned potential PET-MAD and D3(BJ) (140 atoms): 97 s on 8 vCPUs (AMD EPYC).", "r²SCAN+rVV10 relaxation in our DFT code, with the learned potential PET-MAD choosing the steps, 14 runs (112 to 130 atoms): 32 to 824 s each on 16 vCPUs (AMD EPYC, Intel Xeon).", "r²SCAN+rVV10 single point in our DFT code, with a search for lower electronic states, 14 runs (112 to 130 atoms): 43 to 692 s each on 16 vCPUs (AMD EPYC, AMD EPYC 9755, Intel Xeon, Intel Xeon 6975P-C).", "r²SCAN+rVV10 relaxation of a molecule in our DFT code, with the learned potential PET-MAD choosing the steps (28 atoms): 65 s on 16 vCPUs (Intel Xeon).", "r²SCAN+rVV10 single point of a molecule in our DFT code, with a search for lower electronic states (28 atoms): 39 s on 16 vCPUs (Intel Xeon).", "search for the step's paths with the learned potential PET-MAD and D3(BJ) (131 atoms): 2,985 s on 16 vCPUs (AMD EPYC).", "r²SCAN+rVV10 relaxation of a molecule in our DFT code, with the learned potential PET-MAD choosing the steps, 3 runs (1 to 10 atoms): 23 to 91 s each on 8 vCPUs (AMD EPYC, Intel Xeon).", "r²SCAN+rVV10 single point of a molecule in our DFT code, with a search for lower electronic states, 3 runs (1 to 10 atoms): 22 to 27 s each on 8 vCPUs (AMD EPYC).", "r²SCAN+rVV10 search for saddles and their ends in our DFT code, with the learned potential PET-MAD choosing the steps, 2 runs (131 atoms): 3,415 to 8,391 s each on 16 vCPUs (Intel Xeon).", "rev-vdW-DF2 single point of a molecule in our DFT code, with a search for lower electronic states, 2 runs (1 to 10 atoms): 13 to 17 s each on 8 vCPUs (AMD EPYC).", "RPBE single point of a molecule in our DFT code, with a search for lower electronic states, 2 runs (1 to 10 atoms): 7 to 10 s each on 8 vCPUs (AMD EPYC).", "HSE06-D3(BJ) single point of a molecule in our DFT code, with a search for lower electronic states, 2 runs (1 to 10 atoms): 9 to 16 s each on 8 vCPUs (AMD EPYC).", "ωB97M-V single point of a molecule in our DFT code, with a search for lower electronic states, 2 runs (1 to 10 atoms): 31 to 41 s each on 8 vCPUs (AMD EPYC).", "rev-vdW-DF2 single point in our DFT code, with a search for lower electronic states, 4 runs (121 to 130 atoms): 44 to 177 s each on 16 vCPUs (AMD EPYC, Intel Xeon).", "RPBE single point in our DFT code, with a search for lower electronic states, 4 runs (121 to 130 atoms): 30 to 107 s each on 16 vCPUs (AMD EPYC, Intel Xeon, Intel Xeon 6975P-C).", "HSE06-D3(BJ) single point in our DFT code, with a search for lower electronic states, 4 runs (121 to 130 atoms): 14 to 17 s each on one H100.", "ωB97M-V single point in our DFT code, with a search for lower electronic states, 4 runs (121 to 130 atoms): 27 to 41 s each on one H100.", "r²SCAN+rVV10 force constants by finite differences in our DFT code, 4 runs (121 to 130 atoms): 630 to 1,090 s each on 16 vCPUs (AMD EPYC, Intel Xeon).", "r²SCAN+rVV10 force constants by finite differences in our DFT code, 2 runs (1 to 10 atoms): 34 to 139 s each on 8 vCPUs (AMD EPYC)."]}